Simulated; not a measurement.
{"formula": "SrMg11Pd", "space_group": "C2/m", "property": "optical response and colour of a metal", "method": {"name": "r²SCAN", "program": "dft", "known_error": "In our tests on 21 metals, its reflectance near 633 nm missed the measured one by 4 percentage points in the median, but by 19 to 28 in copper, TiN and AuAl₂, and in an earlier test by 38 in VN."}, "notes": ["The spectrum is that of independent particles, without local fields or spin–orbit coupling. The free electrons' damping isn't calculated, but taken as 0.1 eV. The transitions between bands are smeared by 0.1 eV, and their lifetimes, which would smooth peaks and dips, are left out.", "A reflectance is a flat surface's at normal incidence, and the colour is that of its mirror reflection in daylight. They and ε are means over polarisations. The film is free-standing and has that mean ε, and the sunlight is AM1.5G. The sphere is far smaller than the wavelength, and a value for a range is a mean over photon energy.", "The lowest plasmon is taken as the first energy at which ε₁ rises through zero with an ε₂ under 2, or under 5 if that zero is sharp. The strongest peak of energy loss can lie far higher. Over 8 eV ε₁ often grazes zero, so the plasmon can be many eV wide, and another zero could have counted. Its energy hasn't been tested against measurement."], "structure": {"cell": {"a": 5.737, "b": 14.522, "c": 7.759, "beta": 110.13}, "sites": [["Sr", "2a", 0, 0, 0], ["Mg", "2c", 0, 0, 0.5], ["Mg", "4e", 0.25, 0.25, 0], ["Mg", "8j", 0.0979, 0.3945, 0.2287], ["Mg", "8j", 0.1872, 0.1713, 0.3622], ["Pd", "2d", 0, 0.5, 0.5]], "relaxed_in": "r²SCAN", "starting_structure": "a calculated one from the Alexandria database"}, "values": {"unscreened_plasma_energy_of_free_electrons_eV": 4.9, "least_unscreened_plasma_energy_over_polarisations_eV": 4.65, "polarisation_of_plasmon_and_onset": "in the direction in which the crystal conducts best", "lowest_plasmon_eV": 10.72, "interband_onset_eV": null, "reflectance_percent": {"450 nm": 77, "550 nm": 78, "633 nm": 78, "650 nm": 78}, "permittivity_at_633_nm": {"ε1": -19, "ε2": 14}, "interband_ε2": {"0.5 eV": 133, "0.75 eV": 63, "1 eV": 36, "1.25 eV": 27, "1.5 eV": 23, "2 eV": 13, "3 eV": 5.2, "5 eV": 1.5}, "plasmonic_quality_−ε1/ε2_at_633_nm": 1.4, "colour_CIELAB": {"L*": 91, "a*": 0, "b*": 0, "C*": 1}, "sunlight_absorbed_by_an_opaque_piece_percent": 20, "daylight_through_a_10_nm_film_percent": 27, "width_of_hyperbolic_range_eV": 0.0, "absorption_of_a_small_sphere_in_water_um2_per_um3": {"400 to 700 nm": 14, "700 to 1350 nm": 2.7}, "mean_interband_ε2_from_800_to_2500_nm": 49}, "ground_state": {"method": "r²SCAN", "program": "dft", "energy_above_hull_meV_per_atom": 25, "magnetic_order": "none"}, "notes_on_the_results": {"notes": ["The free electrons' plasma energy is 4.90 eV (5.3 at 8° from a, 4.8 nearly perpendicular to the ab plane and 4.7 along b). The plasmon is given for light polarised in the direction in which the crystal conducts best. With the transitions between bands, the lowest plasmon lies at 10.72 eV, where that polarisation's ε₁ rises through zero and ε₂, with the free electrons' part, is 0.29.", "For light polarised in the direction in which the crystal conducts best, the ε₂ of the transitions between bands is already over 1 at 0.3 eV, the lowest energy that is looked at, so no onset is given. A clear window, in which it stays under 1 just above the plasmon, is looked for only where the plasmon lies under 5 eV.", "At 633 nm, depending on the polarisation, the reflectance runs from 76 to 80%, a contrast of 3 points by the unrounded values.", "The absorption of a small sphere of it in water has no strong, clear peak between 0.5 and 5 eV, but rises to 346 μm² per μm³ by 5 eV. The sphere's plasmon needs ε₁ near −3.5 and a small ε₂."]}, "run_times": {"this_property": ["r²SCAN single point with independent-particle optics (13 atoms, 240 k-points, 95 empty bands, k·p interpolation between the k-points): 14 min on 16 vCPUs (AMD EPYC)."]}}